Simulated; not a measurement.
{"formula": "MnI3", "space_group": "C2/m", "property": "band gap", "method": {"name": "HSE06, without phonons or spin–orbit coupling", "program": "dft", "known_error": "In our tests HSE06 and r²SCAN disagreed on which magnets are half-metals, as on Co₂MnSi and Co₂FeSi, and we have no test of one spin's gap against measurement."}, "notes": ["HSE06 exaggerates a metal's splitting of the spins, and can make a half-metal of one that really has no such gap, or no moments.", "The calculation keeps the crystal's symmetry, so it could miss a gap that needs orbitals or charges to order, or atoms to pair.", "The remaining notes are on the crystal's structure and ground state.", "r²SCAN+U+rVV10 can choose the wrong magnetic order, or give one to a crystal that really has none."], "caution": "The crystal's structure or ground state is in some doubt; see the notes after the results.", "structure": {"cell": {"a": 7.007, "b": 12.124, "c": 6.941, "beta": 110.4}, "sites": [["Mn", "4g", 0, 0.1663, 0], ["I", "4i", 0.2407, 0, 0.255], ["I", "8j", 0.2452, 0.1713, 0.7515]], "relaxed_in": "r²SCAN+U+rVV10 (U = 1.7 eV on Mn)", "starting_structure": "a calculated one from the Alexandria database"}, "values": {"band_gap_eV": 0.0, "gap_of_one_spin_eV": 3.26, "sizes_of_the_largest_moments_within_atomic_spheres_μB": {"Mn": 4.39, "I": 0.14}}, "ground_state": {"method": "r²SCAN+U+rVV10", "program": "dft", "energy_above_hull_meV_per_atom": 105, "band_gap_eV": 0.0, "band_gap_with_spin_orbit_eV": 0.0, "magnetic_order": "ferromagnetic"}, "notes_on_the_results": {"notes": ["It is a half-metal in HSE06: the minority spin has a gap of 3.26 eV, with the Fermi level about 0.3 eV above the gap's lower edge.", "In r²SCAN+U+rVV10 it is a half-metal too.", "The remaining notes are on the crystal's structure and ground state.", "The crystal comes out as a metal with its U, which suits insulators: a U favours moments, and an order of charges or orbitals that would open a gap can be missed."]}, "run_times": {"this_property": ["HSE06 single point with band energies (8 atoms, 4×4×4 k-mesh, bands at 8 k-points, spin-polarised): 81 s on 16 vCPUs (Intel Xeon).", "HSE06 single point with band energies (8 atoms, 4×4×4 k-mesh, bands at 8 k-points, spin-polarised): 1.9 min on 32 vCPUs (Intel Xeon).", "PBEsol+U single point, 2 runs (8 atoms, 12 k-points, spin-polarised): 11 to 13 s each on 4 vCPUs (Intel Xeon).", "PBEsol+U search for the lowest filling of the orbitals (8 atoms, 12 k-points, spin-polarised, light settings): 10 s on 4 vCPUs (Intel Xeon).", "Together these used 84 vCPU-minutes."]}}